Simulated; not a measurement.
{"formula": "V5CrGa2", "space_group": "I4/mmm", "property": "magnetic ordering temperature, exchange couplings and magnons", "method": {"name": "r²SCAN linear response, with a classical Monte Carlo", "program": "The DFT code and UppASD 6.0.2"}, "notes": ["The spins are turned slightly, with all the electrons free to relax, and the energy is mapped on E = −Σ J e·e over pairs of unit vectors, so a positive J favours parallel spins.", "The model leaves out anisotropy, which can hold a collinear order against a small gain.", "The Curie–Weiss temperature is much rougher than an ordering temperature, and can have the wrong sign where couplings compete.", "A coupling's neighbours are the number of such pairs that an atom of its first site has, on average.", "An element's sites are numbered as they come in the structure.", "The remaining notes are on the crystal's structure and ground state.", "r²SCAN puts the magnetic metals Cr, Fe and Co too low in energy beside many of their compounds, so one that has been made can seem unstable, most of all where that element is among its competing phases.", "r²SCAN can give a metal moments that are too large, or that the real one lacks, and can choose the wrong order."], "caution": "Some of these results are doubtful; see the notes after them.", "values": {"neel_temperature_K": null, "mean_field_temperature_K": null, "curie_weiss_temperature_K": 241, "model_keeps_the_order": false, "magnon_bandwidth_meV": null, "mean_spins_with_what_they_induce_μB": {"V2": 0.52}, "chief_couplings": [{"pair": "V2–V2", "distance_Å": 2.67, "neighbours": 1, "spins": "opposed", "J_meV": -4.9}, {"pair": "V2–V2", "distance_Å": 3.05, "neighbours": 1, "spins": "opposed", "J_meV": -14.0}, {"pair": "V2–V2", "distance_Å": 3.05, "neighbours": 4, "spins": "parallel", "J_meV": 4.1}, {"pair": "V2–V2", "distance_Å": 4.05, "neighbours": 4, "spins": "opposed", "J_meV": 4.7}, {"pair": "V2–V2", "distance_Å": 4.32, "neighbours": 4, "spins": "parallel", "J_meV": 9.6}, {"pair": "V2–V2", "distance_Å": 4.32, "neighbours": 4, "spins": "opposed", "J_meV": 0.7}, {"pair": "V2–V2", "distance_Å": 5.07, "neighbours": 2, "spins": "opposed", "J_meV": 7.6}, {"pair": "V2–V2", "distance_Å": 5.07, "neighbours": 2, "spins": "opposed", "J_meV": -0.2}, {"pair": "V2–V2", "distance_Å": 5.29, "neighbours": 4, "spins": "opposed", "J_meV": -2.7}]}, "structure": {"cell": {"a": 4.316, "c": 11.466}, "sites": [["V", "2a", 0, 0, 0], ["V", "8g", 0, 0.5, 0.1163], ["Cr", "2b", 0, 0, 0.5], ["Ga", "4e", 0, 0, 0.2502]], "relaxed_in": "r²SCAN", "starting_structure": "a calculated one from the Alexandria database"}, "ground_state": {"method": "r²SCAN", "program": "dft", "energy_above_hull_meV_per_atom": 74, "magnetic_order": "antiferromagnetic"}, "notes_on_the_results": {"notes": ["In this calculation it is a metal.", "All of one atom's couplings add up to: V2 +73.7 meV. In such a sum each counts as positive where it favours this order. The model fades them out between 12 and 24 Å, and each sum is of the faded ones, though the chief couplings are given whole. Couplings that aren't listed change these sums markedly. In the model, parallel spins lie 5.7 meV per spin above this order, with the structure held.", "Cooled in UppASD, the model ends in another collinear order, 8.3 meV per spin below this order. That gain is 18.3% of the cooled state's energy. In that state the V2–V2 pairs at 4.05 Å that are opposed in this order have a mean cosine of +1.00, and the V2–V2 pairs at 5.07 Å that are opposed in this order have a mean cosine of +1.00.", "In a classical Monte Carlo (UppASD) the cooled state orders at 273 K, against 349 K in mean field. Since that state isn't the collinear order that was calculated, neither of its temperatures is given as a value. Couplings from small turns may not hold so far from the calculated order, so they suggest only that turning some spins would lower it. Moments this small change their size as they turn, which the model leaves out, so the temperatures may be wrong by a factor of two or more.", "The response is on a k-mesh of 864 points, with a smearing of 0.1 eV.", "A metal's distant couplings converge slowly. In our test on 142 metals of up to 16 atoms, by the force theorem, a k-mesh 1.5 times as fine, with the couplings faded out by 36 Å, changed the mean-field temperature by a median 1%. It changed those stiffnesses and magnon speeds that we would give as values by a median 3%, and one in ten by over 14%, and it reversed the order's stability against small turns in 9 of the metals."]}, "run_times": {"this_property": ["r²SCAN single point (8 atoms, 147 k-points, spin-polarised, light settings): 5 s on 4 vCPUs (AMD EPYC).", "r²SCAN single point with exchange couplings (8 atoms, 864 k-points, spin-polarised): 23 min on 8 vCPUs (Intel Xeon).", "UppASD, classical Heisenberg Monte Carlo temperature scan with the model's ground state (4 spins and 4,376 couplings per cell, supercells of some thousands of spins): 11 min on 4 vCPUs (AMD EPYC).", "Together these used 3.8 vCPU-hours."]}}